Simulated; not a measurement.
{"formula": "AgHg2InS4", "space_group": "I-42m", "property": "surface energy and band edges", "of": {"face": "(1 1 0)", "terminations": ["Hg2S2, with AgInS2 at 2.08 Å beneath it as cut", "AgInS2, with Hg2S2 at 2.08 Å beneath it as cut"]}, "method": {"name": "r²SCAN+rVV10 on a slab, with HSE06 for the band edges that are marked so", "program": "dft", "known_error": "In our tests on ten faces, ionisation energies were on average 0.4 eV off in HSE06 and 0.8 in r²SCAN, and up to 1.1 and 1.7 too low (MgO), and seven faces' affinities 0.3 and 0.4 eV off on average, and up to 0.9 and 1.2; the surface energy is untested."}, "notes": ["Those differ slightly, which adds to the error of any difference between the runs, and can by itself fail a check.", "The cut breaks 4.2 Hg–S (2.56 Å), 2.1 Ag–S (2.53 Å) and 2.1 In–S (2.47 Å) bonds per nm², for the two new faces together.", "The slab's two sides differ, so its energy and stress are their means, and any pair of numbers is in the order of the terminations.", "The slab is bare and stoichiometric. A learned potential (PET-OMat) chose its cut and starting positions, from which r²SCAN+rVV10 relaxed it, with its middle held. A reconstruction may have been missed.", "The values leave out spin–orbit coupling.", "The remaining notes are on the crystal's structure and ground state.", "r²SCAN+rVV10 puts Cu's and Ag's filled d levels too high, so such a compound's gap is typically 0.6 to 1.1 eV too narrow, and can close."], "structure": {"cell": {"a": 5.88, "c": 11.528}, "sites": [["Ag", "2a", 0, 0, 0], ["Hg", "4d", 0, 0.5, 0.25], ["In", "2b", 0, 0, 0.5], ["S", "8i", 0.2457, 0.2457, 0.379]], "relaxed_in": "r²SCAN+rVV10", "starting_structure": "a calculated one from the Alexandria database", "slab": {"atoms": 40, "thickness_A": 20.8, "surface_cell": {"a": 7.11, "b": 7.11, "gamma": 108.4}}}, "values": {"mean_surface_energy_J_per_m2": 0.47, "ionisation_energy_eV": [5.94, 5.66], "electron_affinity_eV": [5.72, 5.44], "ionisation_energy_hse06_eV": [6.34, 6.04], "electron_affinity_hse06_eV": [5.46, 5.16], "mean_tensile_surface_stress_averaged_over_directions_N_per_m": 0.3, "outer_atoms_move_out_from_slab_middle_A": [{"S": {"least": -0.02, "greatest": 0.4}, "Hg": -0.53}, {"Ag": -0.54, "S": 0.2, "In": -0.52}]}, "ground_state": {"method": "r²SCAN+rVV10", "program": "dft", "energy_above_hull_meV_per_atom": 23, "magnetic_order": "none"}, "notes_on_the_results": {"notes": ["Another cut of this face gives 0.47 J/m²."]}, "run_times": {"this_property": ["The learned potential PET-OMat, first guess at the structure, which DFT may not use (8 atoms): 11 s on 4 vCPUs (Intel Xeon).", "The learned potential PET-OMat, screening and relaxations of candidate slabs, 3 runs (at most 128 atoms): from 30 s (1 face) to 4.5 min (13 faces) on 16 vCPUs, summing to 6.3 min.", "r²SCAN+rVV10 relaxation in a fixed cell, 8 runs (cell with vacuum): from 22 s (24 atoms, 16 k-points, 4 steps) to 2.0 min (64 atoms, 8 k-points, 6 steps) on 16 vCPUs, summing to 8.0 min.", "r²SCAN+rVV10 single point, 10 runs (cell with vacuum): from 16 s (24 atoms, 16 k-points) to 66 s (64 atoms, 15 k-points) on 16 vCPUs (AMD EPYC), summing to 5.5 min.", "r²SCAN+rVV10 single point, 6 runs: from 17 s (8 atoms, 144 k-points) to 51 s (16 atoms, 105 k-points) on 4 vCPUs (AMD EPYC), summing to 3.1 min.", "r²SCAN+rVV10 single point with band energies, 4 runs (cell with vacuum): from 42 s (32 atoms, 25 k-points, bands at 28 k-points) to 2.2 min (64 atoms, 15 k-points, bands at 18 k-points) on 16 vCPUs (AMD EPYC), summing to 4.9 min.", "r²SCAN+rVV10 single point with band energies, 2 runs (8 atoms, bands at 1 k-point): 9 s (75 k-points) and 12 s (5×5×5 k-mesh) on 4 vCPUs (AMD EPYC).", "HSE06 single point (8 atoms, 75 k-points): 16 s on 16 vCPUs (AMD EPYC).", "HSE06 single point, 4 runs: from 30 s (8 atoms, 75 k-points) to 7.7 min (24 atoms, 9 k-points, cell with vacuum) on 16 vCPUs (AMD EPYC), summing to 20 min.", "HSE06 single point (48 atoms, 6 k-points, cell with vacuum): 31 min on 32 vCPUs (AMD EPYC).", "HSE06 single point with band energies (8 atoms, 75 k-points, bands at 3 k-points): 39 s on 16 vCPUs (AMD EPYC).", "Together these used 29 vCPU-hours.", "These runs were for 4 cuts of its faces together."]}}